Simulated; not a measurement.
{"formula": "C8H7BrN2", "space_group": "P2_1/c", "property": "spin–orbit splittings at the band edges", "method": {"name": "r²SCAN with spin–orbit coupling", "program": "dft", "known_error": "In our tests on 11 semiconductors with no atom heavier than tellurium, r²SCAN's split-off energies were typically 5% under the measured ones (in Carrier and Wei, arXiv:cond-mat/0403409), while its gaps are usually too narrow, and its spin splittings have had only one test against measurement (Sakano et al., arXiv:1205.3005)."}, "notes": ["The bands, and so the gap, were made self-consistent with spin–orbit coupling, with no atom moved.", "The crystal has an inversion, which with time reversal keeps every level twofold, so no band's spins are split.", "Coordinates of k are in the reciprocal axes of the conventional cell.", "The remaining notes are on the crystal's structure and ground state.", "In a crystal of molecules, the gap in r²SCAN+rVV10 was typically 35 to 45% narrower than by G₀W₀ in our tests."], "structure": {"cell": {"a": 3.863, "b": 17.733, "c": 11.13, "beta": 90.51}, "sites": [["C", "4e", 0.0602, 0.1524, 0.048], ["C", "4e", 0.0782, 0.6492, 0.6998], ["C", "4e", 0.0922, 0.0914, 0.8559], ["C", "4e", 0.1147, 0.7126, 0.5069], ["C", "4e", 0.1633, 0.0918, 0.9804], ["C", "4e", 0.3537, 0.7266, 0.1619], ["C", "4e", 0.3879, 0.6863, 0.0567], ["C", "4e", 0.4457, 0.1116, 0.4603], ["H", "4e", 0.1084, 0.1544, 0.1439], ["H", "4e", 0.1363, 0.6535, 0.795], ["H", "4e", 0.2573, 0.1146, 0.5326], ["H", "4e", 0.2975, 0.045, 0.0223], ["H", "4e", 0.3123, 0.0929, 0.3788], ["H", "4e", 0.3624, 0.569, 0.0141], ["H", "4e", 0.4355, 0.7169, 0.2534], ["N", "4e", 0.1802, 0.7085, 0.6307], ["N", "4e", 0.2413, 0.7237, 0.9619], ["Br", "4e", 0.2401, 0.0092, 0.7607]], "relaxed_in": "r²SCAN+rVV10", "starting_structure": "a measured one from the Crystallography Open Database"}, "values": {"r²SCAN_gap_without_the_coupling_eV": 3.11, "r²SCAN_gap_with_the_coupling_eV": 3.11, "valence_top_at": "zone-boundary point k = (0.5, 0, 0)", "conduction_bottom_at": "zone-boundary point k = (0.5, 0, 0)", "valence_spin_splitting_meV": 0, "valence_spin_splitting_coefficient_α_eV_Å": 0, "conduction_spin_splitting_meV": 0, "conduction_spin_splitting_coefficient_α_eV_Å": 0}, "ground_state": {"method": "r²SCAN+rVV10", "program": "dft", "energy_above_hull_meV_per_atom": 285, "magnetic_order": "none"}, "notes_on_the_results": {"notes": ["Without the coupling, neither edge is a threefold level that lies clear of the other bands, so no split-off energy is given."]}, "run_times": {"this_property": ["r²SCAN single point, 2 runs (72 atoms): 14 s (12 k-points) and 37 s (60 k-points) on 16 vCPUs (Intel Xeon).", "r²SCAN single point with band energies, 2 runs (72 atoms, 12 k-points): 16 s (bands at 5 k-points) and 33 s (bands at 43 k-points) on 16 vCPUs (Intel Xeon).", "r²SCAN+SOC single point with band energies (72 atoms, 12 k-points, with a search for the band edges over many further k-points): 45 s on 16 vCPUs (Intel Xeon).", "Together these used 39 vCPU-minutes."]}}